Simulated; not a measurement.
{"formula": "NaSCN·2H2O", "space_group": "P-1", "property": "electric field gradients and quadrupole couplings", "method": {"name": "r²SCAN+rVV10", "program": "dft", "known_error": "In our tests on 74 crystals, 83 quadrupole couplings of various elements lay typically 10% from the measured ones, and within 25% four times in five, though small ones can be far off."}, "notes": ["The gradients are for atoms at rest. Vzz is the tensor's principal value of largest size. A coupling is the size of eQVzz/h, for the isotope's tabulated quadrupole moment Q (Stone, IAEA, INDC(NDS)-0833, 2021). A site's number counts its element's sites in the structure's order.", "Our tests had no ²H, and no ¹⁴N in a molecule. Where water or a CH₃, NH₃ or NH₄ group turns, a measured coupling is an average, and can be far smaller.", "The remaining notes are on the crystal's structure and ground state.", "The gap in r²SCAN+rVV10 is typically 20 to 30% too narrow, by our tests."], "caution": "Some of these results are doubtful; see the notes after them.", "structure": {"cell": {"a": 6.576, "b": 6.618, "c": 11.693, "alpha": 98.12, "beta": 91.23, "gamma": 103.57}, "sites": [["Na", "2i", 0.0682, 0.1058, 0.1503], ["Na", "2i", 0.2262, 0.4021, 0.4384], ["C", "2i", 0.1057, 0.4788, 0.7142], ["C", "2i", 0.4794, 0.9129, 0.2358], ["O", "2i", 0.0204, 0.0583, 0.3486], ["O", "2i", 0.1784, 0.1752, 0.963], ["O", "2i", 0.3308, 0.3943, 0.2415], ["O", "2i", 0.4869, 0.7198, 0.4984], ["N", "2i", 0.0377, 0.3945, 0.6212], ["N", "2i", 0.4178, 0.0195, 0.6774], ["H", "2i", 0.0409, 0.9266, 0.3687], ["H", "2i", 0.1318, 0.9606, 0.6504], ["H", "2i", 0.172, 0.3056, 0.9346], ["H", "2i", 0.3138, 0.5117, 0.2036], ["H", "2i", 0.3246, 0.1701, 0.9565], ["H", "2i", 0.4521, 0.8185, 0.5609], ["H", "2i", 0.4807, 0.1983, 0.5648], ["H", "2i", 0.4708, 0.3801, 0.2219], ["S", "2i", 0.2001, 0.598, 0.8434], ["S", "2i", 0.3392, 0.8143, 0.1159]], "relaxed_in": "r²SCAN+rVV10", "starting_structure": "a calculated one from the Materials Cloud three-dimensional crystals database, as copied in the data set Massive Atomic Diversity"}, "values": {"sites": {"Na1": {"Vzz_1e21_V_per_m2": 1.28, "asymmetry": 0.57, "Vzz_axis": "at 88° to its shortest bond (to O)", "isotope": "23Na", "quadrupole_coupling_size_MHz": 3.21, "highest_NQR_line_MHz": 1.69}, "Na2": {"Vzz_1e21_V_per_m2": -0.34, "asymmetry": 0.47, "Vzz_axis": "towards a neighbouring O", "isotope": "23Na", "quadrupole_coupling_size_MHz": 0.849, "highest_NQR_line_MHz": 0.44}, "C1": {"Vzz_1e21_V_per_m2": -3.47, "asymmetry": 0.03}, "C2": {"Vzz_1e21_V_per_m2": -3.54, "asymmetry": 0.01}, "O1": {"Vzz_1e21_V_per_m2": -13.9, "asymmetry": 0.82, "isotope": "17O", "quadrupole_coupling_size_MHz": 8.58, "highest_NQR_line_MHz": 2.34}, "O2": {"Vzz_1e21_V_per_m2": -14.2, "asymmetry": 0.81, "isotope": "17O", "quadrupole_coupling_size_MHz": 8.79, "highest_NQR_line_MHz": 2.4}, "O3": {"Vzz_1e21_V_per_m2": -14.4, "asymmetry": 0.81, "isotope": "17O", "quadrupole_coupling_size_MHz": 8.9, "highest_NQR_line_MHz": 2.43}, "O4": {"Vzz_1e21_V_per_m2": -13.4, "asymmetry": 0.86, "isotope": "17O", "quadrupole_coupling_size_MHz": 8.31, "highest_NQR_line_MHz": 2.25}, "N1": {"Vzz_1e21_V_per_m2": -4.8, "asymmetry": 0.04, "isotope": "14N", "quadrupole_coupling_size_MHz": 2.37, "highest_NQR_line_MHz": 1.8}, "N2": {"Vzz_1e21_V_per_m2": -3.85, "asymmetry": 0.08, "isotope": "14N", "quadrupole_coupling_size_MHz": 1.9, "highest_NQR_line_MHz": 1.46}, "H1": {"Vzz_1e21_V_per_m2": 3.92, "asymmetry": 0.11, "isotope": "2H", "quadrupole_coupling_size_MHz": 0.271, "highest_NQR_line_MHz": 0.211}, "H2": {"Vzz_1e21_V_per_m2": 3.52, "asymmetry": 0.13, "isotope": "2H", "quadrupole_coupling_size_MHz": 0.243, "highest_NQR_line_MHz": 0.19}, "H3": {"Vzz_1e21_V_per_m2": 3.74, "asymmetry": 0.12, "isotope": "2H", "quadrupole_coupling_size_MHz": 0.259, "highest_NQR_line_MHz": 0.202}, "H4": {"Vzz_1e21_V_per_m2": 3.87, "asymmetry": 0.12, "isotope": "2H", "quadrupole_coupling_size_MHz": 0.268, "highest_NQR_line_MHz": 0.208}, "H5": {"Vzz_1e21_V_per_m2": 3.87, "asymmetry": 0.11, "isotope": "2H", "quadrupole_coupling_size_MHz": 0.268, "highest_NQR_line_MHz": 0.208}, "H6": {"Vzz_1e21_V_per_m2": 3.59, "asymmetry": 0.13, "isotope": "2H", "quadrupole_coupling_size_MHz": 0.248, "highest_NQR_line_MHz": 0.194}, "H7": {"Vzz_1e21_V_per_m2": 3.73, "asymmetry": 0.12, "isotope": "2H", "quadrupole_coupling_size_MHz": 0.258, "highest_NQR_line_MHz": 0.201}, "H8": {"Vzz_1e21_V_per_m2": 3.76, "asymmetry": 0.12, "isotope": "2H", "quadrupole_coupling_size_MHz": 0.26, "highest_NQR_line_MHz": 0.202}, "S1": {"Vzz_1e21_V_per_m2": 21.9, "asymmetry": 0.02, "isotope": "33S", "quadrupole_coupling_size_MHz": 36.8, "highest_NQR_line_MHz": 18.4}, "S2": {"Vzz_1e21_V_per_m2": 21.0, "asymmetry": 0.01, "isotope": "33S", "quadrupole_coupling_size_MHz": 35.2, "highest_NQR_line_MHz": 17.6}}}, "ground_state": {"method": "r²SCAN+rVV10", "program": "dft", "energy_above_hull_meV_per_atom": 90, "magnetic_order": "none"}, "notes_on_the_results": {"notes": ["Where the asymmetry is near 1, Vzz's sign and axis say little."]}, "run_times": {"this_property": ["r²SCAN+rVV10 single point with electric field gradients (40 atoms, 100 k-points): 21 s on 16 vCPUs (AMD EPYC)."]}}